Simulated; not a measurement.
{"formula": "ZrNiZn11", "space_group": "C2/m", "property": "orbital make-up of the electronic states", "method": {"name": "r²SCAN, with Löwdin's projections of the states", "program": "our DFT code", "known_error": "In our tests on 61 crystals, our DFT code and VASP agreed within 0.05 eV on a centre and 1 point on a share nine times in ten, but another choice of orbitals often changes a share by 10 to 60% of itself, and typically moves a centre by 0.1 eV, or by 0.3 for an early metal's d and 0.7 for a metal's p."}, "notes": ["Our DFT code projects the states on free atoms' orbitals, made orthogonal by Löwdin's method, and our own script averages over energy, so counts and shares are approximate.", "A shell's centre is the mean energy of the middle 80% of its filled states, over all its element's atoms, and its marks are the means around their 10% and 90% points. Its count includes its share of the bonds, so a formally empty shell has one too.", "In our tests against measurement (in arXiv:1505.05245 and arXiv:2007.11150), r²SCAN put the d states of Zn and Cd 1.6 to 3.2 eV too high.", "Energies are from the Fermi level, and states are counted down to −12 eV, or −17 for Zr 4d and Zn 3d. A shell may have gaps between its marks, so its centre is a mean and needn't be a level. Weight in a distant band can pull a mark far out, and the centre too.", "Densities of states are of both spins, and are converged to about 5%, except beside narrow peaks and in dips. Those at the Fermi level are averaged over about 0.1 eV, so beside a steep edge they take in its tail."], "caution": "Some of these results are doubtful; see the notes after them.", "values": {"filled_shells": {"Zr 4d": {"electrons_per_atom": 3.8, "centre_eV": -1.86, "lower_mark_eV": -6.0, "upper_mark_eV": -0.3}, "Ni 3d": {"electrons_per_atom": 9.1, "centre_eV": -1.79, "lower_mark_eV": -3.1, "upper_mark_eV": -0.8}, "Zn 3d": {"electrons_per_atom": 10.0, "centre_eV": -7.74, "lower_mark_eV": -8.5, "upper_mark_eV": -7.1}}, "states_at_the_fermi_level_per_eV_per_atom": 0.29, "mean_states_per_eV_per_atom_in_ranges_from_the_fermi_level": {"−1.5 to 0 eV": 0.5, "−0.3 to 0 eV": 0.37, "0 to 0.3 eV": 0.23, "0 to 1.5 eV": 0.23}, "shares_at_the_fermi_level_percent": {"Zr 4d": 28, "Ni 3d": 16, "Zn 3d": 2, "the rest": 54}, "states_at_the_fermi_level_per_eV_per_atom_of_its_element": {"Zr 4d": 1.06, "Ni 3d": 0.6, "Zn 3d": 0.008}}, "structure": {"cell": {"a": 4.992, "b": 12.18, "c": 6.556, "beta": 112.28}, "sites": [["Zr", "2a", 0, 0, 0], ["Ni", "2c", 0, 0, 0.5], ["Zn", "2d", 0, 0.5, 0.5], ["Zn", "4e", 0.25, 0.25, 0], ["Zn", "8j", 0.1131, 0.3951, 0.2157], ["Zn", "8j", 0.1623, 0.1711, 0.3553]], "relaxed_in": "r²SCAN", "starting_structure": "a calculated one from the Alexandria database"}, "ground_state": {"method": "r²SCAN", "program": "our DFT code", "energy_above_hull_meV_per_atom": 18, "magnetic_order": "none"}, "notes_on_the_results": {"notes": ["Within 1.5 eV of the Fermi level the density of states, per eV and atom and averaged over about 0.1 eV, is highest (0.71) at −1.35 eV. It stays above half of that from −2.78 to −0.12 eV, which reaches beyond those 1.5 eV. Within 1.5 eV of the Fermi level it is lowest (0.15) at +1.30 eV.", "The rest of the states lies in shells that aren't named, such as most elements' outer s, or in no orbital, as between the atoms. At the Fermi level it is so large that the named shells are a poor description. Most metals' empty p shells aren't projected on, so their neighbours' counts and shares take in part of that weight."]}, "run_times": {"this_property": ["Our DFT code, r²SCAN single point with density of states (13 atoms, 384 k-points, 2,475-point k-mesh for the density of states): 61 s on 16 vCPUs (Intel Xeon)."]}}